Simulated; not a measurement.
{"property": "migration barrier of a dopant or an impurity", "host": "InGaAs2", "host_structure": "ordered zinc-blende", "guest": "Cu", "defect": "interstitial Cu", "charge": 1, "unpaired_electrons": 0, "choice_of_charge": "A rough first look in r²SCAN tried the charges +2, +1 and 0, and set aside +2 and 0, for which it had no lowest form that held its carriers. This one was taken as the only one left. It needn't be the stable one at a given Fermi level.", "definition": "The highest point of the lowest path that was found on which the guest can travel without end in at least one direction, counted from the defect's lowest form (a form is a relaxed local minimum), at a fixed charge and spin. As for diffusion in equilibrium, the path needn't pass through that form, though a guest that starts there has to get out of it first. The guest may take a host atom's site while that atom stays beside it (within 3.3 Å for the lowest form, unless the path has a lower one, and about 4.7 Å on the way, or 0.3 Å more in the larger cell). It leaves out the energy to form the defect, and any trapping at others.", "method": "Plane-wave PAW DFT in our DFT code, on the host's r²SCAN lattice, with the supercell fixed and all atoms free. Forms were relaxed from many starts and joined by climbing-image elastic bands, in r²SCAN at 420 eV, in 64 sites with 2×2×2 k-points. The search then went on from its low forms and hops in 144 sites with one mean-value k-point. In all it took 85 relaxations and 59 bands in r²SCAN. r²SCAN's barrier is from single points on the deciding structures, at 520 eV with 2×2×2 k-points. HSE06's adds to each of those the change from r²SCAN to HSE06 in the 64-site cell, where both relaxed the forms and the bands. HSE06 had no search of its own. The barrier has no spin polarisation. Single points at 420 eV, with the searches' k-points, then tested the lowest form and the highest saddle against r²SCAN's triplet and, if that lay under 2.5 eV above, against a start with opposite spins. Warnings about magnetism can come from those. A charged cell has a uniform background, and no correction, which would nearly cancel in a barrier. There is no zero-point, thermal, spin–orbit or added dispersion term.", "known_errors": "Against measured barriers of interstitials, r²SCAN missed 13 in covalent semiconductors, mostly silicon, by 0.11 eV on average (at worst 0.75 too low); 5 of H, Li and He in TiO₂, SnO₂ and In₂O₃ by 0.42 eV on average (at worst 1.15 too low); and 10 loosely measured ones, most in nitrides, by 0.43 eV on average (at worst 1.15 too low). HSE06 did about as well. None was of a halogen or in HfO₂, ZrO₂ or Al₂O₃, and a measured barrier can include trapping or be along a harder direction. The search can miss a lower form or path. A second one, with other random starts and twice the effort, moved 3 of 97 barriers by over 0.1 eV. VASP, on the same structures, came within 0.02 eV of 18 r²SCAN barriers of closed-shell defects in hosts with a gap, on average, and 0.11 at worst.", "doubts": ["Some of these results are doubtful; see the notes after them."], "migration_barrier_eV": {"r2SCAN": 0.4, "HSE06": 0.38}, "r2SCAN_barrier_is_for_travel": "within the (0 0 1) plane", "directions": {"about": "These are r²SCAN's as relaxed, and those by extent count from form A. Directions and planes are in the conventional cell, and stand for their equivalents, which together may span more dimensions than one path does. All but the lowest had a lighter search, and so are upper bounds.", "r2SCAN_barriers_by_extent_of_travel_eV": {"within the (0 0 1) plane": 0.39, "in all three dimensions": 0.45}}, "path": {"about": "Structures and energies here are r²SCAN's as relaxed, before the final single points, and energies count from form A. A letter stands for all of a form's copies by symmetry, and a hop may be taken either way. Up to five of the lowest forms are listed, with those on the path. Other atoms than those named may lie well off their sites.", "forms": {"A": {"r2SCAN_energy_eV": 0.0, "is": "Cu between the sites. Nearest to the guest are 3 As at 2.40 to 2.42 Å, 2 Ga at 2.60 Å and 1 In at 2.68 Å."}, "B": {"r2SCAN_energy_eV": 0.01, "is": "Cu between the sites. Nearest to the guest are 4 As at 2.51 to 2.52 Å, 4 Ga at 2.99 to 3.00 Å and 2 In at 3.00 to 3.02 Å."}, "C": {"r2SCAN_energy_eV": 0.13, "is": "Cu between the sites. Nearest to the guest are 4 As at 2.61 Å, 4 In at 2.99 to 3.00 Å and 2 Ga at 3.01 to 3.02 Å."}, "D": {"r2SCAN_energy_eV": 0.13, "is": "Cu between the sites. Nearest to the guest are 3 As at 2.47 to 2.51 Å, 1 Ga at 2.64 Å and 2 In at 2.72 Å."}}, "hops": [{"hop": 1, "between": ["A", "B"], "largest_moves": "Cu by 3.4 Å", "r2SCAN_energies_along_it_eV": [0.0, 0.07, 0.26, 0.39, 0.26, 0.07, 0.0, 0.02, 0.01], "is_the_highest": true}, {"hop": 2, "between": ["A", "B"], "largest_moves": "Cu by 0.9 Å", "r2SCAN_energies_along_it_eV": [0.0, 0.01, 0.02, 0.01, 0.01]}], "a_sequence_of_hops_that_repeats": [1, 2], "at_the_highest_saddle": "Nearest to the guest are 1 As at 2.49 Å, 2 Ga at 2.50 Å, 2 In at 2.86 Å and 4 As at 2.93 Å."}, "r2SCAN_as_relaxed_by_sites_in_the_supercell_eV": {"64": 0.39, "144": 0.39, "64, for the larger cell's form and saddle": 0.39}, "structures": {"about": "The cells are the host's r²SCAN ones. The atoms are those within 4.5 Å of the guest, in Å from it, as r²SCAN relaxed them. The saddle needn't lie beside the lowest form.", "space_group": "P-4m2 (115)", "conventional_cell_ang": [[4.153, 0.0, 0.0], [0.0, 4.153, 0.0], [0.0, 0.0, 5.924]], "supercell_ang": [[12.458, 0.0, 11.847], [0.0, 12.458, 11.847], [0.0, -12.458, 11.847]], "lowest_form": ["Cu 0.00 0.00 0.00", "As -1.35 0.00 1.99", "As 0.81 2.12 -0.84", "As 0.81 -2.13 -0.84", "Ga -1.36 2.14 0.56", "Ga -1.36 -2.15 0.56", "In 0.82 0.00 -2.55", "As 2.84 0.00 1.90", "Ga 2.89 2.09 0.55", "Ga 2.89 -2.09 0.55", "In 0.79 0.00 3.54", "As -3.39 2.08 -0.83", "As -3.39 -2.08 -0.83", "In -3.37 0.00 -2.42", "As -1.31 0.00 -4.05"], "highest_saddle": ["Cu 0.00 0.00 0.00", "As 0.00 0.00 2.49", "Ga 0.00 2.21 1.16", "Ga 0.00 -2.21 1.16", "In 2.09 0.00 -1.95", "In -2.09 0.00 -1.95", "As 2.05 2.07 -0.28", "As -2.05 -2.07 -0.28", "As 2.05 -2.07 -0.28", "As -2.05 2.07 -0.28", "As 0.00 0.00 -3.53"]}, "notes_on_the_results": {"doubts": ["The lowest form's or the saddle's largest moves, in the smaller cell and then in HSE06, add up to over 0.8 Å, so HSE06's value is less sure."]}, "warnings_in_any_run_including_those_set_aside": {"cutoff_below_recommended": "The cutoff of 420 eV is below the recommended 500 eV.", "lost_moment": "An atom or the cell lost its initial magnetic moment.", "neb_end_point": "The first end point has a residual force of 0.0559 eV/Å, so the barrier from this end point is underestimated.", "no_starting_moments": "The calculation may have missed a lower-energy magnetic state."}, "run_times": ["a first look at one charge, with several r²SCAN relaxations side by side, in our DFT code (65 atoms): 1,028 s on 16 vCPUs (AMD EPYC).", "a stretch of the search, which is many r²SCAN relaxations and elastic bands, in our DFT code, 6 runs (65 to 145 atoms): 3,312 to 6,621 s each on 16 vCPUs (AMD EPYC).", "r²SCAN single point, in our DFT code, 2 runs (65 atoms): 86 to 92 s each on 16 vCPUs (AMD EPYC).", "r²SCAN single point, at the higher cutoff and on the finer mesh, in our DFT code, 4 runs (145 atoms): 303 to 331 s each on 16 vCPUs (AMD EPYC).", "relaxations in r²SCAN and then in HSE06, in our DFT code, 2 runs (65 atoms): 386 to 556 s each on 16 vCPUs (AMD EPYC).", "elastic bands in r²SCAN and then in HSE06, with their ends' relaxations, in our DFT code, 2 runs (65 atoms): 1,696 to 1,996 s each on 16 vCPUs (AMD EPYC).", "elastic bands in r²SCAN and then in HSE06, with their ends' relaxations, in our DFT code, 2 runs (65 atoms): 1,216 to 1,463 s each on 32 vCPUs (AMD EPYC).", "HSE06 single point, in our DFT code (65 atoms): 407 s on 16 vCPUs (AMD EPYC).", "r²SCAN single points that test a closed shell against spin-polarised states, in our DFT code (145 atoms): 477 s on 16 vCPUs (AMD EPYC).", "r²SCAN and HSE06 single points that test a closed shell against spin-polarised states, in our DFT code, 2 runs (65 atoms): 2,211 to 2,593 s each on 16 vCPUs (AMD EPYC)."]}